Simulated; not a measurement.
{"formula": "Ho(CH3ON)2(HCO2)3", "space_group": "C2", "property": "large polarons", "method": {"name": "r²SCAN, by Fröhlich's model and Feynman's solution of it, from the band masses, the Born charges and the vibrations at Γ", "program": "our DFT code", "known_error": "In our tests on six simple semiconductors and halides, the electrons' coupling lay within 20% of the value that follows from measurements in five (listed by Devreese, arXiv:cond-mat/0004497) and was half of it in CuCl (whose measured phonon we took from memory), and holes, edges of d or f bands and compounds of Pb, Bi or Po weren't tested; none of those tests used our PAW files with 4f in the core."}, "notes": ["With 4f held in the core, the band edges are those of the other electrons, and the real crystal may have a 4f level between them.", "Masses are in electron masses, at the polar phonons' energy from each band edge, and α is the Fröhlich coupling. The model leaves out short-range forces, which can trap a carrier whatever its α.", "Here k is in the reciprocal vectors of the cell that is given.", "The remaining notes are on the crystal's structure and ground state.", "Another structure of this formula may hold other molecules, as an isomer does, and then isn't a form of the same compound.", "Ho is calculated as trivalent, with its 4f electrons held in the core, so their moment and levels are left out. Its PAW file is pslibrary's, regenerated with an added f projector that was set by agreement with VASP.", "The gap in r²SCAN is usually too narrow, but the 4f levels that are left out, above all Pr's and Tb's, can really lie inside a wide gap, and make the real one narrower still."], "caution": "The crystal's structure or ground state is in some doubt; see the notes after the results.", "values": {"electron_frohlich_coupling": 12.1, "electron_polaron_binding_meV": null, "electron_polaron_mass_m_e": null, "hole_frohlich_coupling": 8.98, "hole_polaron_binding_meV": null, "hole_polaron_mass_m_e": null, "mean_longitudinal_polar_phonon_meV": 45}, "structure": {"cell": {"a": 11.24, "b": 7.048, "c": 6.506, "beta": 108.93}, "sites": [["N", "4c", 0.151, 0, 0.9692], ["H", "2a", 0, 0.6039, 0], ["H", "4c", 0.0113, 0.978, 0.681], ["H", "4c", 0.1249, 0.1371, 0.9736], ["H", "4c", 0.1872, 0.148, 0.3881], ["H", "4c", 0.2197, 0.941, 0.0965], ["Ho", "2b", 0, 0.5179, 0.5], ["C", "2a", 0, 0.449, 0], ["C", "4c", 0.0884, 0.9002, 0.7979], ["C", "4c", 0.2386, 0.2195, 0.5421], ["O", "4c", 0.004, 0.3652, 0.831], ["O", "4c", 0.1116, 0.7322, 0.7652], ["O", "4c", 0.1473, 0.6857, 0.3713], ["O", "4c", 0.1755, 0.3309, 0.619]], "relaxed_in": "r²SCAN", "starting_structure": "a measured one from the Crystallography Open Database"}, "ground_state": {"method": "r²SCAN", "program": "our DFT code", "energy_above_hull_meV_per_atom": 121, "magnetic_order_without_4f_moments": "none"}, "notes_on_the_results": {"notes": ["ε∞ is 2.56 and ε₀ is 6.24, and 1/ε∞ − 1/ε₀, as a mean over directions, is 0.229. The longitudinal polar modes that screen most lie between 23 and 206 meV. One mean stands for them only roughly.", "Electrons, at a point near k = (0.01, 0.54, 0.5): the conductivity mass is 6.8, and α uses ⟨√m⟩² = 7.5. Summed over the polar modes, α is 12.06, and with a mean phonon of 45 meV the length √(ħ/2mω) is 3.4 Å. The polaron is bound by 824 meV, and its mass is 2900. With the band's anisotropy, the coupling adds to the polaron's mass, to first order, as α = 15.89 would in a round band. By direction and band, the masses run from about 2.5 to 27 or more, so one mass stands for them only roughly. The polaron's binding and mass count as no value, since so strongly coupled a carrier may well trap itself and hop, which a large polaron's model doesn't describe.", "Holes, at the zone-boundary point k = (1, 0, −0.5): the conductivity mass is 4.2, and α uses ⟨√m⟩² = 4.2. Summed over the polar modes, α is 8.98, and with a mean phonon of 45 meV the length √(ħ/2mω) is 4.5 Å. The polaron is bound by 516 meV, and its mass is 330. With the band's anisotropy, the coupling adds to the polaron's mass, to first order, as α = 10.61 would in a round band. By direction and band, the masses run from about 1.8 to 9.5 or more, so one mass stands for them only roughly. The polaron's binding and mass count as no value, since so strongly coupled a carrier may well trap itself and hop, which a large polaron's model doesn't describe.", "Each band within 0.12 eV of an edge is calculated out to 0.4 Å⁻¹ from it, and interpolated smoothly between the calculated directions. The conductivity mass is from the carriers' mean squared speed in those bands, by Boltzmann's weights. Their kT is set to two fifths of the phonons' energy, so that a parabolic band's current would be carried at that energy.", "For the coupling and the range of masses, a band is taken as a parabola in each direction, which understates α and the polaron's mass where it flattens further out. Where it doesn't reach the phonons' energy, the parabola is fitted where it comes nearest to that, and is rough. In the coupling, a split-off band counts by its Boltzmann factor at 300 K, or is left out if it's over 0.04 eV away and flat in some direction. A polaron's mass is the conductivity mass times the factor that Feynman's whole solution gives for the ellipsoid that best fits its band.", "The remaining notes are on the crystal's structure and ground state.", "Another structure of this formula, one from the Materials Project in space group C222_1, lies 7 meV per atom below the crystal."]}, "run_times": {"this_property": ["Our DFT code, r²SCAN DFPT Γ-point phonons, permittivity and Born charges with their ground state (25 atoms, 48 k-points): 15 min on 16 vCPUs (Intel Xeon).", "Our DFT code, r²SCAN single point with band energies, 2 runs (25 atoms, 48 k-points): 24 s (bands at 105 k-points) and 34 s (bands at 393 k-points) on 16 vCPUs (Intel Xeon).", "Our DFT code, r²SCAN single point with band energies (25 atoms, 48 k-points, bands at 1 k-point): 18 s on 4 vCPUs (Intel Xeon).", "Together these used 4.2 vCPU-hours."]}}